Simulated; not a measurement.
{"formula": "Ca2Au2In", "space_group": "P4/mbm", "property": "plasma frequency and Fermi velocity", "method": {"name": "r²SCAN", "program": "The DFT code and BoltzTraP2 26.3.1", "known_error": "In our tests on 28 metals, its plasma frequencies missed the measured ones by 13% in the median and were mostly too high, most of all in the magnets Fe and FeSn, at 1.7 and 2.6 times the measured."}, "notes": ["BoltzTraP2 interpolated the bands from 1440 irreducible k-points. The sums over the Fermi surface are at 300 K, without spin–orbit coupling. The plasma frequency is Drude's, unscreened. All electrons are taken to have one mean free path λ, which isn't calculated. Correlations that make electrons heavier are left out."], "values": {"plasma_frequency_eV": 4.79, "rms_fermi_velocity_1e5_m_per_s": 6.3, "resistivity_times_mean_free_path_1e-16_ohm_m2": 14.6, "lowest_plasma_frequency_eV": 4.76, "highest_plasma_frequency_eV": 4.85, "resistivity_times_mean_free_path_along_best_axis_1e-16_ohm_m2": 14.3, "resistivity_times_mean_free_path_along_worst_axis_1e-16_ohm_m2": 15.2}, "structure": {"cell": {"a": 7.84, "c": 3.958}, "sites": [["Ca", "4g", 0.1723, 0.6723, 0], ["Au", "4h", 0.3713, 0.8713, 0.5], ["In", "2b", 0, 0, 0.5]], "relaxed_in": "r²SCAN", "starting_structure": "a calculated one from the Alexandria database"}, "ground_state": {"method": "r²SCAN", "program": "dft", "energy_above_hull_meV_per_atom": 31, "magnetic_order": "none"}, "notes_on_the_results": {"notes": ["The plasma frequency is 4.76 eV in the ab plane and 4.85 along c, with a root mean square of 4.79. On their own k-mesh, these sums have 0.54 states per eV and atom at the Fermi level.", "The resistivity times λ is 14.3 × 10⁻¹⁶ Ω m² in the ab plane and 15.2 along c, with a harmonic mean of 14.6."]}, "run_times": {"this_property": ["r²SCAN single point with band energies (10 atoms, 180 k-points, bands at 42 k-points): 42 s on 4 vCPUs (Intel Xeon).", "r²SCAN single point with band energies, 9 runs (10 atoms, 180 k-points): from 9 s (bands at 96 k-points) to 19 s (bands at 320 k-points) on 16 vCPUs, summing to 2.3 min.", "BoltzTraP2, band interpolation and Boltzmann transport, 5 runs (10 atoms, 8 bands): from 6 s (42 irreducible k-points) to 27 s (1,440 irreducible k-points) on 4 vCPUs (Intel Xeon), summing to 69 s.", "Together these used 44 vCPU-minutes."]}}